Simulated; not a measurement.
{"formula": "Nb3PdC", "space_group": "Cmcm", "property": "optical response and colour of a metal", "method": {"name": "r²SCAN", "program": "dft", "known_error": "In our tests on 21 metals, its reflectance near 633 nm missed the measured one by 4 percentage points in the median, but by 19 to 28 in copper, TiN and AuAl₂, and in an earlier test by 38 in VN."}, "notes": ["The spectrum is that of independent particles, without local fields or spin–orbit coupling. The free electrons' damping isn't calculated, but taken as 0.1 eV. The transitions between bands are smeared by 0.1 eV, and their lifetimes, which would smooth peaks and dips, are left out.", "A reflectance is a flat surface's at normal incidence, and the colour is that of its mirror reflection in daylight. They and ε are means over polarisations. The film is free-standing and has that mean ε, and the sunlight is AM1.5G. The sphere is far smaller than the wavelength, and a value for a range is a mean over photon energy.", "The lowest plasmon is taken as the first energy at which ε₁ rises through zero with an ε₂ under 2, or under 5 if that zero is sharp. The strongest peak of energy loss can lie far higher. Over 8 eV ε₁ often grazes zero, so the plasmon can be many eV wide, and another zero could have counted. Its energy hasn't been tested against measurement."], "values": {"unscreened_plasma_energy_of_free_electrons_eV": 3.27, "least_unscreened_plasma_energy_over_polarisations_eV": 2.85, "polarisation_of_plasmon_and_onset": "along a", "lowest_plasmon_eV": 16.34, "interband_onset_eV": null, "reflectance_percent": {"450 nm": 51, "550 nm": 58, "633 nm": 58, "650 nm": 58}, "permittivity_at_633_nm": {"ε1": 0.5, "ε2": 27}, "interband_ε2": {"0.5 eV": 78, "0.75 eV": 64, "1 eV": 47, "1.25 eV": 41, "1.5 eV": 30, "2 eV": 26, "3 eV": 14, "5 eV": 14}, "colour_CIELAB": {"L*": 80, "a*": -2, "b*": 5, "C*": 6}, "sunlight_absorbed_by_an_opaque_piece_percent": 40, "daylight_through_a_10_nm_film_percent": 18, "width_of_hyperbolic_range_eV": 0.0, "absorption_of_a_small_sphere_in_water_um2_per_um3": {"400 to 700 nm": 14, "700 to 1350 nm": 4.1}, "mean_interband_ε2_from_800_to_2500_nm": 50}, "structure": {"cell": {"a": 3.163, "b": 11.031, "c": 8.685}, "sites": [["Nb", "4c", 0, 0.0405, 0.25], ["Nb", "8f", 0, 0.372, 0.0477], ["Pd", "4c", 0, 0.7449, 0.25], ["C", "4a", 0, 0, 0]], "relaxed_in": "r²SCAN", "starting_structure": "a calculated one from the Alexandria database"}, "ground_state": {"method": "r²SCAN", "program": "dft", "energy_above_hull_meV_per_atom": 87, "magnetic_order": "none"}, "notes_on_the_results": {"notes": ["The free electrons' plasma energy is 3.27 eV (4.0 along a, 2.9 along b and 2.9 along c). The plasmon is given for light polarised along a, where the crystal conducts best. That polarisation's ε₁ first rises through zero at 1.77 eV, but with an ε₂ of 25 that is too damped to count as a plasmon. The lowest zero that is sharp, or has little loss, is the plasmon at 16.34 eV.", "For light polarised along a, the ε₂ of the transitions between bands is already over 1 at 0.3 eV, the lowest energy that is looked at, so no onset is given. A clear window, in which it stays under 1 just above the plasmon, is looked for only where the plasmon lies under 5 eV.", "At 633 nm, by axis, ε is 2.1 + 25i along a, 0.62 + 28i along b and −1.2 + 26i along c. Depending on the polarisation, it reflects 56% along a, 59% along b and 59% along c, a contrast of 3 points.", "The absorption of a small sphere of it in water has no strong, clear peak between 0.5 and 5 eV, but rises to 39 μm² per μm³ by 5 eV. The sphere's plasmon needs ε₁ near −3.5 and a small ε₂.", "From 3.59 eV to 4.95 eV, ε₁ is negative for one polarisation and positive for another, and that is the widest of several such stretches. But to count as hyperbolic it has to be larger in size than ε₂ in both, and no such range is 0.05 eV wide. Within that stretch it comes nearest at 3.76 eV, where ε is −2.4 + 17i along a, 1.7 + 15i along b and 1.9 + 14i along c."]}, "run_times": {"this_property": ["r²SCAN single point with independent-particle optics (10 atoms, 432 k-points, 216-point k-mesh for the optics, 149 bands, k·p interpolation between the k-points): 1.7 min on 4 vCPUs (AMD EPYC)."]}}